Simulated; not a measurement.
{"formula": "CaAg2F5", "space_group": "Pbcn", "property": "magnetic ground state among collinear orders", "method": {"name": "r²SCAN", "program": "dft", "known_error": "On oxides and halides that come out as metals without a U in our tests, it told rightly whether a magnet has a net moment or is an antiferromagnet in 25 of 44, and gave moments to 32 of 38 that have no magnetic order. Its competing phases and elements may have used any of our builds. Put on one zero, their energies agreed within 0.13 meV per atom in nine of ten, but about one magnetic run in fifty ended in another state."}, "notes": ["The moments are spins alone, and a site's is that within a sphere whose radius is about 0.4 of its atom's shortest bond.", "A label such as F1 counts that element's sites, in the structure's order.", "Without a U, r²SCAN can turn an insulating oxide or halide with moments into a metal.", "r²SCAN can give a metal moments that are too large, or that the real one lacks, and can choose the wrong order."], "caution": "Some of these results are doubtful; see the notes after them.", "values": {"magnetic_order": "ferromagnetic", "kind_of_order_is_decided_in_this_method": true, "net_moment_μB_per_formula_unit": 1.0, "magnetisation_T": 0.094, "site_moments_μB": {"Ag": 0.31, "F1": 0.14, "F3": 0.1}, "spin_polarisation_at_fermi_level_percent": -100, "whole_band_gap_of_the_insulating_spin_eV": 2.9, "list_of_orders": [{"order": "parallel spins", "energy_meV_per_magnetic_atom": 0}, {"order": "spins opposed in all of the Ag–Ag pairs at 3.21 Å, all at 3.74 Å, none at 4.29 Å and all at 4.58 Å", "energy_meV_per_magnetic_atom": 4.1}, {"order": "spins opposed in none of the Ag–Ag pairs at 3.21 Å, all at 3.74 Å, none at 4.29 Å and none at 4.58 Å", "energy_meV_per_magnetic_atom": 8.2}, {"order": "spins opposed in all of the Ag–Ag pairs at 3.21 Å, none at 3.74 Å, none at 4.29 Å and all at 4.58 Å", "energy_meV_per_magnetic_atom": 10.7}, {"order": "spins opposed in none of the Ag–Ag pairs at 3.21 Å, none at 3.74 Å, all at 4.29 Å and none at 4.58 Å", "energy_meV_per_magnetic_atom": 34}]}, "structure": {"cell": {"a": 8.19, "b": 11.057, "c": 5.487}, "sites": [["Ag", "8d", 0.1637, 0.1152, 0.0886], ["Ca", "4c", 0, 0.403, 0.25], ["F", "4c", 0, -0.0219, 0.25], ["F", "8d", 0.157, 0.4604, 0.9346], ["F", "8d", 0.1733, 0.263, 0.3848]], "relaxed_in": "r²SCAN", "starting_structure": "a calculated one from the Alexandria database"}, "ground_state": {"method": "r²SCAN", "program": "dft", "energy_above_hull_meV_per_atom": 125}, "notes_on_the_results": {"notes": ["By their coarse meshes of k-points, the list's energies can be several meV off.", "The polarisation is averaged over about 0.1 eV, and is negative since it favours the minority spin.", "The pairs that F bridges at over 140° are Ag–F–Ag at 4.29 Å (144°).", "This is the lowest state found from 15 collinear starts. The list's distances and energies, per Ag, are from rougher runs with fewer k-points, on the structure relaxed from parallel spins. With the full k-points, and relaxed only where that promised a gain, the best other state lies 4.3 meV per Ag higher. The list leaves out further states, from +24 up.", "It is a half-metal, with its gap in the majority spin."]}}